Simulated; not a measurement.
{"formula": "SrPt4P6", "space_group": "C2/c", "property": "relaxed structure and formation energy", "method": {"name": "r²SCAN", "program": "our DFT code", "known_error": "On compounds other than oxides and halides in our tests, it missed measured formation enthalpies by 0.06 eV per atom and volumes by 1.6% on average. Its competing phases and elements may have used any of our builds. Put on one zero, their energies agreed within 0.13 meV per atom in nine of ten, but about one magnetic run in fifty ended in another state."}, "notes": ["A learned potential took the relaxation's first steps, and DFT finished it. No distortion of lower symmetry was looked for, except any that an order of spins or orbitals brings, so the crystal may be unstable against one.", "The values with spin–orbit coupling rest on a further run, with no atom moved. All the others leave it out. In our tests on six compounds, our DFT code and VASP differed by 0.01 eV per atom on average in the coupling's effect on the formation energy.", "The hull is built from a list of measured and predicted phases of these elements, in the same method. Most of those were relaxed by a learned potential and then loosely by DFT, which in a few left the potential's cell as it was.", "In our tests the cohesive energies of 22 transition metals missed by 0.4 eV per atom on average, and a compound carries its elements' errors in proportion.", "A label such as Pt1 counts that element's sites, in the structure's order.", "The formation energy is relative to fcc Sr (ferromagnetic in r²SCAN, unlike the real metal; the moments lower that metal by about 8 meV per Sr atom), fcc Pt and black P (measured enthalpies usually start from red P or else from white P, which lies higher).", "Our list of phases has no other structure of this formula, so none was compared."], "caution": "Some of these results are doubtful; see the notes after them.", "values": {"formation_energy_eV_per_atom": -0.93, "energy_above_hull_meV_per_atom": 0, "cohesive_energy_eV_per_atom": 5.01, "band_gap_eV": 0.53, "gap_is_direct": false, "least_direct_gap_eV": 0.72, "density_g_per_cm3": 9.15, "volume_Å3_per_atom": 17.38, "magnetic_order": "none", "formation_energy_with_spin_orbit_eV_per_atom": -0.914, "band_gap_with_spin_orbit_eV": 0.58, "least_direct_gap_with_spin_orbit_eV": 0.74, "dimensions_of_bonding": 3, "is_polar": false, "nearest_neighbours_Å": {"P–P": 2.2, "Pt–P": 2.36, "Sr–Pt": 2.83}, "neighbours": {"Sr": "6 Pt (2 at 2.83, 2 at 2.98 and 2 at 3.04 Å) and 2 P at 3.36 Å [4 more P at 3.56 to 3.62 Å]", "Pt1 and Pt3": "4 P at 2.36 to 2.43 Å and 2 Sr at 2.83 to 3.04 Å [PtP₄ square]", "Pt2": "6 P (4 at 2.41 and 2 at 2.42 Å) [PtP₆ octahedron, angles 84 to 96°]", "P1": "1 P at 2.23 Å, 3 Pt (1 at 2.41, 1 at 2.42 and 1 at 2.43 Å) and 1 Sr at 3.36 Å", "P2 and P3": "1 P at 2.20 to 2.21 Å and 3 Pt at 2.36 to 2.42 Å"}, "shortest_distances_of_other_pairs_Å": {"Pt–Pt": 3.57}, "lowest_mixture_of_other_formulas": [{"formula": "PtP2", "space_group": "Pa-3", "share_of_atoms": 0.682, "formation_energy_eV_per_atom": -0.794, "structure_is_from": "the Materials Project"}, {"formula": "SrPtP", "space_group": "P2_13", "share_of_atoms": 0.204, "formation_energy_eV_per_atom": -1.261, "structure_is_by_analogy": true}, {"formula": "SrPt3P", "space_group": "P4/nmm", "share_of_atoms": 0.114, "formation_energy_eV_per_atom": -0.937, "structure_is_from": "our own calculations"}], "energy_above_that_mixture_meV_per_atom": -25}, "structure": {"cell": {"a": 8.299, "b": 8.016, "c": 11.497, "beta": 90.66}, "sites": [["Sr", "4e", 0, 0.0994, 0.25], ["Pt", "4a", 0, 0, 0], ["Pt", "4b", 0, 0.5, 0], ["Pt", "8f", 0.2148, 0.2076, 0.7502], ["P", "8f", 0.1094, 0.4794, 0.6947], ["P", "8f", 0.1376, 0.2461, 0.9488], ["P", "8f", 0.2493, 0.365, 0.447]], "relaxed_in": "r²SCAN", "before_relaxation": {"source": "a calculated one from the Materials Project", "space_group": "C2/c", "cell": {"a": 8.297, "b": 8.013, "c": 11.487, "beta": 90.64}, "sites": [["Sr", "4e", 0, 0.1014, 0.25], ["Pt", "4a", 0, 0, 0], ["Pt", "4b", 0, 0.5, 0], ["Pt", "8f", 0.2141, 0.2068, 0.7503], ["P", "8f", 0.1092, 0.479, 0.6948], ["P", "8f", 0.1377, 0.2461, 0.9491], ["P", "8f", 0.2494, 0.3651, 0.4471]]}}, "notes_on_the_results": {"notes": ["With a gap as narrow as this crystal's, r²SCAN can put the wrong valley lowest, as it does in Ge.", "Through their 4 P, Pt1 and Pt3 each share corners with 8 Pt (Pt–P–Pt 104 to 118°). Through its 6 P, Pt2 shares corners with 12 Pt (Pt–P–Pt 114 to 118°). That count leaves out Sr.", "The relaxed crystal is itself among the listed phases, one from the Materials Project, and the Materials Project or the COD lists a sample in its space group.", "No moments survive from a start with parallel spins.", "The band gap is indirect, from a point near k = (0.82, 0, 0.11) to a point near k = (0.52, 0, 0.01). At their nearest, the two edges' k-points lie 0.23 Å⁻¹ apart. The least direct gap lies at a point near k = (0.62, 0, −0.05). Here k is in the reciprocal axes of the conventional cell.", "At its size, the gap in r²SCAN is typically 20 to 40% too narrow, by our tests, and can be under half the real one."]}, "run_times": {"relaxation_and_ground_state": ["The learned potential PET-MAD, first guess at the structure, which DFT may not use (22 atoms): 9 s on 4 vCPUs (Intel Xeon).", "Our DFT code, r²SCAN single point, 2 runs (22 atoms): 16 s (36 k-points) and 29 s (30 k-points, spin-polarised) on 4 vCPUs (AMD EPYC).", "Our DFT code, r²SCAN single point, 2 runs (22 atoms): 8 s (100 k-points) and 12 s (128 k-points) on 16 vCPUs (AMD EPYC).", "Our DFT code, r²SCAN relaxation (22 atoms, 50 k-points, 6 steps): 13 s on 16 vCPUs (AMD EPYC).", "Our DFT code, r²SCAN single point with band energies, 3 runs (22 atoms, 72 k-points): from 8 s (bands at 20 k-points) to 20 s (bands at 106 k-points) on 16 vCPUs (AMD EPYC), summing to 42 s.", "Our DFT code, r²SCAN+SOC single point with band energies (22 atoms, 36 k-points, bands at 15 k-points): 21 s on 16 vCPUs (AMD EPYC).", "Together these used 29 vCPU-minutes."]}}